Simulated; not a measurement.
{"formula": "PtAu2Sb6", "space_group": "P-31m", "property": "electric field gradients and quadrupole couplings", "method": {"name": "r²SCAN+rVV10", "program": "dft", "known_error": "These runs use's own PAW data, which differ from the ground state's."}, "notes": ["The gradients are for atoms at rest. Vzz is the tensor's principal value of largest size. A coupling is the size of eQVzz/h, for the isotope's tabulated quadrupole moment Q (Stone, IAEA, INDC(NDS)-0833, 2021).", "Spin–orbit coupling is left out, which can move the gradients at and beside Pt, Au and Sb. In our tests it moved some heavy elements' by next to nothing, and Bi's in Bi₂Se₃ by over half.", "We haven't compared a gradient at Pt with measurement, so the known error doesn't cover it."], "caution": "Some of these results are doubtful; see the notes after them.", "values": {"sites": {"Pt": {"Vzz_1e21_V_per_m2": -2.87, "asymmetry": 0.0}, "Au": {"Vzz_1e21_V_per_m2": -1.3, "asymmetry": 0.0, "Vzz_axis": "along c", "isotope": "197Au", "quadrupole_coupling_size_MHz": 17.2, "highest_NQR_line_MHz": 8.58}, "Sb": {"Vzz_1e21_V_per_m2": 4.97, "asymmetry": 0.63, "isotope": "121Sb", "quadrupole_coupling_size_MHz": 65.3, "highest_NQR_line_MHz": 18.4}}}, "structure": {"cell": {"a": 6.958, "c": 5.456}, "sites": [["Pt", "1a", 0, 0, 0], ["Au", "2d", "1/3", "2/3", 0.5], ["Sb", "6k", 0.3568, 0, 0.2047]], "relaxed_in": "r²SCAN+rVV10", "starting_structure": "a calculated one from the Alexandria database"}, "ground_state": {"method": "r²SCAN+rVV10", "program": "dft", "energy_above_hull_meV_per_atom": 112, "magnetic_order": "none"}, "notes_on_the_results": {"notes": ["At Au, a coarser mesh of k-points changes the gradient by 14%.", "By Löwdin's projections in the DFT code, Au's d orbitals hold 9.54 electrons, and dxy + dx²−y² − (dxz + dyz)/2 − dz² is +0.01, with z along the axis of Vzz. These counts move charge from anions to cations, so they compare only between sites with like neighbours, and to about 0.03 electron. A positive imbalance makes Vzz more positive, but uneven p orbitals, which aren't counted, often outweigh it.", "The gradient at Pt is what is left of large parts that cancel.", "The gradient at Au is less sure than the known error says. Those of linear gold(I) were 11 to 38% too small, and those of square-planar gold(III) up to 1.9 mm/s off, most of all where the measured one is near zero.", "At Pt and Sb, a coarser mesh of k-points may change the gradient by up to a quarter, or by 0.04 × 10²¹ V/m² where it is small."]}, "run_times": {"this_property": ["r²SCAN+rVV10 single point with electric field gradients (9 atoms, 2,160 k-points): 2.6 min on 4 vCPUs (Intel Xeon).", "r²SCAN+rVV10 single point with electric field gradients on a coarser k-mesh as a check (9 atoms, 972 k-points): 86 s on 4 vCPUs (Intel Xeon).", "r²SCAN+rVV10 single point (9 atoms, 441 k-points): 33 s on 4 vCPUs (AMD EPYC).", "Together these used 18 vCPU-minutes."]}}